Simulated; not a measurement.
{"formula": "MgH2", "space_group": "P4_2/mnm", "property": "cell", "units": {"volume": "Å³ per atom", "a": "Å", "c": "Å"}, "notes": ["The measured volume is a single paper's, mostly at room temperature, and other papers' can differ from it by 1 or 2%.", "A calculated cell leaves out zero-point and thermal expansion, unless its method names them.", "The starting structure is a measured one from the Crystallography Open Database, with 6 atoms in the primitive cell.", "A method without structure_from relaxed the crystal itself. Its time sums all of its runs on this crystal, with any search of magnetic orders. A method with structure_from starts from that ground state, whose runs its time leaves out, and so does one with relaxed_again_from, which then relaxes the crystal by its own method. Runs on elements and free atoms, which many crystals share, are mostly left out too. Machines differ, so like runs' times can differ severalfold. K-points are counted before symmetry."], "calculated": {"learned potentials": [{"method": "MACE-MPA-0 (a learned potential that was trained on PBE), at its own relaxed structure and not DFT's", "program": "UPET 0.3.1; MACE 0.3.16; ASE 3.30", "calculation": "a look by learned potentials", "values": {"volume": 10.13}, "vCPU_hours": 0.21, "longest_run": "The learned potentials MACE-MPA-0, PET-MAD, PET-OMat and PET-OMATPES, relaxation in each (12 atoms): 35 s on 4 vCPUs (Intel Xeon)", "time_is_shared_with": ["PET-MAD", "PET-OMATPES", "PET-OMat"]}, {"method": "PET-MAD (a learned potential that was trained on r²SCAN), at its own relaxed structure and not DFT's", "program": "UPET 0.3.1; MACE 0.3.16; ASE 3.30", "calculation": "a look by learned potentials", "values": {"volume": 9.99}, "vCPU_hours": 0.21, "longest_run": "The learned potentials MACE-MPA-0, PET-MAD, PET-OMat and PET-OMATPES, relaxation in each (12 atoms): 35 s on 4 vCPUs (Intel Xeon)", "time_is_shared_with": ["PET-OMATPES", "PET-OMat", "MACE-MPA-0"]}, {"method": "PET-OMat (a learned potential that was trained on PBE), at its own relaxed structure and not DFT's", "program": "UPET 0.3.1; MACE 0.3.16; ASE 3.30", "calculation": "a look by learned potentials", "values": {"volume": 10.22}, "vCPU_hours": 0.21, "longest_run": "The learned potentials MACE-MPA-0, PET-MAD, PET-OMat and PET-OMATPES, relaxation in each (12 atoms): 35 s on 4 vCPUs (Intel Xeon)", "time_is_shared_with": ["PET-MAD", "PET-OMATPES", "MACE-MPA-0"]}, {"method": "PET-OMATPES (a learned potential that was trained on r²SCAN), at its own relaxed structure and not DFT's", "program": "UPET 0.3.1; MACE 0.3.16; ASE 3.30", "calculation": "a look by learned potentials", "values": {"volume": 10.05}, "vCPU_hours": 0.21, "longest_run": "The learned potentials MACE-MPA-0, PET-MAD, PET-OMat and PET-OMATPES, relaxation in each (12 atoms): 35 s on 4 vCPUs (Intel Xeon)", "time_is_shared_with": ["PET-MAD", "PET-OMat", "MACE-MPA-0"]}], "the local density approximation": [{"method": "LDA", "program": "our DFT code", "values": {"volume": 9.72, "a": 4.428, "c": 2.973}, "vCPU_hours": 0.01, "longest_run": "Our DFT code, LDA single point (6 atoms, 144 k-points, spin-polarised): 2 s on 4 vCPUs (AMD EPYC)"}], "GGAs": [{"method": "AM05", "program": "VASP 6.6.1", "values": {"volume": 10.19, "a": 4.503, "c": 3.016}}, {"method": "BLYP", "program": "our DFT code", "values": {"volume": 10.36, "a": 4.552, "c": 3.002}, "vCPU_hours": 0.018, "longest_run": "Our DFT code, BLYP relaxation (6 atoms, 144 k-points, 6 steps): 7 s on 4 vCPUs (Intel Xeon)"}, {"method": "PBE", "program": "VASP 6.6.1", "values": {"volume": 10.25, "a": 4.518, "c": 3.012}}, {"method": "PBE", "program": "our DFT code", "values": {"volume": 10.24, "a": 4.517, "c": 3.013}, "vCPU_hours": 0.011, "longest_run": "Our DFT code, PBE relaxation (6 atoms, 144 k-points, 6 steps): 5 s on 4 vCPUs (Intel Xeon)"}, {"method": "PBEsol", "program": "our DFT code", "values": {"volume": 10.04, "a": 4.476, "c": 3.008}, "vCPU_hours": 0.014, "longest_run": "Our DFT code, PBEsol single point (6 atoms, 144 k-points, spin-polarised): 4 s on 4 vCPUs (Intel Xeon)"}, {"method": "PBEsol", "program": "VASP 6.6.1", "values": {"volume": 10.06, "a": 4.478, "c": 3.009}}, {"method": "revPBE", "program": "our DFT code", "values": {"volume": 10.52, "a": 4.561, "c": 3.034}, "vCPU_hours": 0.014, "longest_run": "Our DFT code, revPBE relaxation (6 atoms, 144 k-points, 6 steps): 4 s on 4 vCPUs (AMD EPYC)"}, {"method": "RPBE", "program": "our DFT code", "values": {"volume": 10.59, "a": 4.574, "c": 3.038}, "vCPU_hours": 0.014, "longest_run": "Our DFT code, RPBE relaxation (6 atoms, 144 k-points, 6 steps): 5 s on 4 vCPUs (AMD EPYC)"}], "GGAs with dispersion forces": [{"method": "BEEF-vdW", "program": "VASP 6.6.1", "values": {"volume": 10.4, "a": 4.546, "c": 3.02}}, {"method": "optB86b-vdW", "program": "VASP 6.6.1", "values": {"volume": 10.17, "a": 4.505, "c": 3.008}}, {"method": "optB88-vdW", "program": "VASP 6.6.1", "values": {"volume": 10.12, "a": 4.502, "c": 2.995}}, {"method": "PBE+D3", "program": "our DFT code", "values": {"volume": 9.79, "a": 4.434, "c": 2.988}, "vCPU_hours": 0.014, "longest_run": "Our DFT code, PBE+D3 single point (6 atoms, 144 k-points, spin-polarised): 4 s on 4 vCPUs (Intel Xeon)"}, {"method": "rev-vdW-DF2", "program": "VASP 6.6.1", "values": {"volume": 10.18, "a": 4.508, "c": 3.005}}, {"method": "revPBE+D3", "program": "our DFT code", "values": {"volume": 9.6, "a": 4.392, "c": 2.985}, "vCPU_hours": 0.017, "longest_run": "Our DFT code, revPBE+D3 relaxation (6 atoms, 144 k-points, 4 steps): 5 s on 4 vCPUs (Intel Xeon)"}, {"method": "rVV10", "program": "VASP 6.6.1", "values": {"volume": 10.15, "a": 4.506, "c": 3}}, {"method": "vdW-DF-cx", "program": "VASP 6.6.1", "values": {"volume": 10.25, "a": 4.51, "c": 3.024}}, {"method": "vdW-DF2", "program": "VASP 6.6.1", "values": {"volume": 10.33, "a": 4.544, "c": 3.003}}, {"method": "vdW-DF3-opt2", "program": "VASP 6.6.1", "values": {"volume": 10.1, "a": 4.496, "c": 2.999}}], "meta-GGAs": [{"method": "LAK", "program": "VASP 6.6.1", "values": {"volume": 10.07, "a": 4.502, "c": 2.98}}, {"method": "MS2", "program": "VASP 6.6.1", "values": {"volume": 9.92, "a": 4.467, "c": 2.984}}, {"method": "OFR2", "program": "VASP 6.6.1", "values": {"volume": 9.86, "a": 4.461, "c": 2.973}}, {"method": "revTPSS", "program": "VASP 6.6.1", "values": {"volume": 9.93, "a": 4.459, "c": 2.997}}, {"method": "r²SCAN", "program": "our DFT code", "values": {"volume": 10.04, "a": 4.484, "c": 2.997}, "vCPU_hours": 0.023, "longest_run": "Our DFT code, r²SCAN relaxation (6 atoms, 144 k-points, 5 steps): 6 s on 4 vCPUs (Intel Xeon Platinum 8488C)"}, {"method": "r²SCAN", "program": "VASP 6.6.1", "values": {"volume": 9.99, "a": 4.478, "c": 2.99}}, {"method": "r²SCAN", "program": "ABINIT 10.8.3", "values": {"volume": 10.08, "a": 4.49, "c": 3}}, {"method": "r²SCAN+D3", "program": "our DFT code", "values": {"volume": 9.84, "a": 4.449, "c": 2.983}, "vCPU_hours": 0.021, "longest_run": "Our DFT code, r²SCAN+D3 relaxation (6 atoms, 144 k-points, 5 steps): 7 s on 4 vCPUs (Intel Xeon)"}, {"method": "r²SCAN+D4", "program": "our DFT code", "values": {"volume": 9.93, "a": 4.464, "c": 2.99}, "vCPU_hours": 0.023, "longest_run": "Our DFT code, r²SCAN+D4 relaxation (6 atoms, 144 k-points, 4 steps): 9 s on 4 vCPUs (Intel Xeon)"}, {"method": "r²SCAN+rVV10", "program": "our DFT code", "values": {"volume": 9.99, "a": 4.473, "c": 2.995}, "vCPU_hours": 0.046, "longest_run": "Our DFT code, r²SCAN+rVV10 relaxation (6 atoms, 144 k-points, 5 steps): 15 s on 4 vCPUs (Intel Xeon)"}, {"method": "SCAN", "program": "VASP 6.6.1", "values": {"volume": 9.93, "a": 4.468, "c": 2.983}}], "hybrid functionals": [{"method": "B3LYP", "program": "our DFT code", "values": {"volume": 10.15, "a": 4.514, "c": 2.988}, "vCPU_hours": 0.5, "longest_run": "Our DFT code, B3LYP relaxation (6 atoms, 54 k-points, 4 steps): 66 s on 16 vCPUs (Intel Xeon)"}, {"method": "HSE06", "program": "our DFT code", "values": {"volume": 10.06, "a": 4.488, "c": 2.998}, "vCPU_hours": 0.084, "longest_run": "Our DFT code, HSE06 relaxation (6 atoms, 54 k-points, 3 steps): 8 s on 16 vCPUs (Intel Xeon)"}, {"method": "HSE06", "program": "VASP 6.6.1", "values": {"volume": 10.09, "a": 4.495, "c": 2.997}}, {"method": "HSE06+D3", "program": "our DFT code", "values": {"volume": 9.59, "a": 4.404, "c": 2.968}, "vCPU_hours": 0.12, "longest_run": "Our DFT code, r²SCAN+rVV10 relaxation (6 atoms, 144 k-points, 5 steps): 15 s on 4 vCPUs (Intel Xeon)"}, {"method": "HSEsol", "program": "our DFT code", "values": {"volume": 9.92, "a": 4.46, "c": 2.993}, "vCPU_hours": 0.12, "longest_run": "Our DFT code, HSEsol relaxation (6 atoms, 54 k-points, 3 steps): 14 s on 16 vCPUs (AMD EPYC)"}, {"method": "PBE0", "program": "our DFT code", "values": {"volume": 10.06, "a": 4.487, "c": 2.999}, "vCPU_hours": 0.11, "longest_run": "Our DFT code, PBE0 single point with band energies (6 atoms, 108 k-points, bands at 5 k-points): 12 s on 16 vCPUs (AMD EPYC)"}, {"method": "r²SCAN0", "program": "our DFT code", "values": {"volume": 9.95, "a": 4.468, "c": 2.989}, "vCPU_hours": 0.15, "longest_run": "Our DFT code, r²SCAN0 relaxation (6 atoms, 54 k-points, 3 steps): 20 s on 16 vCPUs (AMD EPYC)"}, {"method": "r²SCANh", "program": "our DFT code", "values": {"volume": 10.0, "a": 4.478, "c": 2.994}, "vCPU_hours": 0.093, "longest_run": "Our DFT code, r²SCANh single point with band energies (6 atoms, 108 k-points, bands at 5 k-points): 8 s on 16 vCPUs (AMD EPYC)"}]}, "without_a_value": [{"methods": ["r²SCAN-L in VASP"], "why": "Our set-up doesn't run it."}]}